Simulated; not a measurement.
{"formula": "ThMo6S8", "space_group": "R-3", "property": "effective masses", "method": {"name": "r²SCAN without spin–orbit coupling or phonons, as the bare bands' conductivity masses, averaged over each edge's carriers at 300 K", "program": "The DFT code and BoltzTraP2 26.3.1", "known_error": "We have no test on the bands of thorium, whose masses depend strongly on the functional."}, "notes": ["A carrier's mass is the harmonic mean over directions.", "The distance to the next band is the least at one k-point, among the states within 0.1 eV of the edge.", "In reality an actinide's 5f bands are much changed by spin–orbit coupling and by correlation, which are left out, so the figures for any edge that is made of them are only a rough guide.", "Coordinates of k are in the reciprocal axes of the conventional cell."], "values": {"electron_mass_mₑ": 1.3, "electron_masses_by_direction_mₑ": {"in the ab plane": 1.8, "along c": 0.9}, "electron_density_of_states_mass_mₑ": 2.3, "effective_density_of_conduction_states_at_300_K_per_cm3": 8.8e+19, "conduction_bottom_at": "zone-boundary point k = (0, 0, 1.5)", "distance_to_the_next_conduction_band_eV": 0.0, "hole_mass_mₑ": 1.7, "hole_masses_by_direction_mₑ": {"in the ab plane": 3.1, "along c": 0.92}, "hole_density_of_states_mass_mₑ": 5.9, "effective_density_of_valence_states_at_300_K_per_cm3": 3.6e+20, "valence_top_at": "near k = (0.33, −0.2, 0.53)", "distance_to_the_next_valence_band_eV": 0.17}, "structure": {"cell": {"a": 9.124, "c": 11.459}, "sites": [["Th", "3a", 0, 0, 0], ["Mo", "18f", 0.0175, 0.1754, 0.4041], ["S", "6c", 0, 0, 0.2417], ["S", "18f", 0.0027, 0.6231, 0.7488]], "relaxed_in": "r²SCAN", "starting_structure": "a calculated one from the Open Quantum Materials Database"}, "ground_state": {"method": "r²SCAN", "program": "dft", "energy_above_hull_meV_per_atom": 0, "magnetic_order": "none"}, "notes_on_the_results": {"notes": ["Two bands meet at the conduction bottom, to within 5 meV.", "The remaining notes are on the crystal's structure and ground state.", "At its size, the gap in r²SCAN is typically 20 to 40% too narrow, by our tests, and can be under half the real one."]}, "run_times": {"this_property": ["r²SCAN single point with band energies, 3 runs (15 atoms, 32 k-points): from 7 s (bands at 1 k-point) to 36 s (bands at 31 k-points) on 4 vCPUs (Intel Xeon), summing to 52 s.", "r²SCAN single point with band energies, 4 runs (15 atoms, 32 k-points): from 17 s (bands at 276 k-points) to 40 s (bands at 320 k-points) on 16 vCPUs, summing to 1.7 min.", "BoltzTraP2, band interpolation and Boltzmann transport (15 atoms, 5 bands, 566 irreducible k-points): 17 s on 4 vCPUs (Intel Xeon).", "Together these used 32 vCPU-minutes."]}}